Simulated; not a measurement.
{"formula": "Sr4Ta2O9", "space_group": "P6_3/m", "property": "large polarons", "method": {"name": "r²SCAN, by Fröhlich's model and Feynman's solution of it, from the band masses, the Born charges and the vibrations at Γ", "program": "dft", "known_error": "In our tests on six simple semiconductors and halides, the electrons' coupling lay within 20% of the value that follows from measurements in five (listed by Devreese, arXiv:cond-mat/0004497) and was half of it in CuCl (whose measured phonon we took from memory), and holes, edges of d or f bands and compounds of Pb, Bi or Po weren't tested."}, "notes": ["Spin–orbit coupling is left out. Where an edge is made of the levels of Ta, other than s levels, it can change that carrier's mass severalfold, and the other values change with the mass.", "Masses are in electron masses, at the polar phonons' energy from each band edge, and α is the Fröhlich coupling. The model leaves out short-range forces, which can trap a carrier whatever its α.", "The remaining notes are on the crystal's structure and ground state.", "In a wide-gap oxide of Ti, V, Nb, Ta, Mo or W, the gap in r²SCAN is typically 0 to 15% below the measured edge of absorption, by our tests."], "values": {"electron_frohlich_coupling": 4.51, "electron_polaron_binding_meV": 218, "electron_polaron_mass_m_e": 3.5, "hole_frohlich_coupling": 10.0, "hole_polaron_binding_meV": null, "hole_polaron_mass_m_e": null, "mean_longitudinal_polar_phonon_meV": 46}, "structure": {"cell": {"a": 5.885, "c": 15.69}, "sites": [["Sr", "2a", 0, 0, 0.25], ["Sr", "2b", 0, 0, 0], ["Sr", "4f", "1/3", "2/3", 0.1375], ["Ta", "4f", "1/3", "2/3", 0.6548], ["O", "6h", 0.4495, 0.04, 0.25], ["O", "12i", 0.0823, 0.3506, 0.6029]], "relaxed_in": "r²SCAN", "starting_structure": "a calculated one from the Alexandria database"}, "ground_state": {"method": "r²SCAN", "program": "dft", "energy_above_hull_meV_per_atom": 7, "magnetic_order": "none"}, "notes_on_the_results": {"notes": ["ε∞ is 3.43 and ε₀ is 18.4, and 1/ε∞ − 1/ε₀, as a mean over directions, is 0.236. The longitudinal polar modes that screen most lie between 14 and 97 meV. One mean stands for them only roughly.", "Electrons, at Γ: the conductivity mass is 1.1, and α uses ⟨√m⟩² = 1.0. Summed over the polar modes, α is 4.51, and with a mean phonon of 45 meV the length √(ħ/2mω) is 9.1 Å. The polaron is bound by 218 meV, and its mass is 3.5.", "Holes, at M: the conductivity mass is 5.7, and α uses ⟨√m⟩² = 5.1. Summed over the polar modes, α is 10.02, and with a mean phonon of 46 meV the length √(ħ/2mω) is 4.0 Å. The polaron is bound by 617 meV, and its mass is 850. With the band's anisotropy, the coupling adds to the polaron's mass, to first order, as α = 11.98 would in a round band. By direction and band, the masses run from about 2.2 to 13 or more, so one mass stands for them only roughly. The polaron's binding and mass count as no value, since so strongly coupled a carrier may well trap itself and hop, which a large polaron's model doesn't describe.", "Each band within 0.12 eV of an edge is calculated out to 0.4 Å⁻¹ from it, and interpolated smoothly between the calculated directions. The conductivity mass is from the carriers' mean squared speed in those bands, by Boltzmann's weights. Their kT is set to two fifths of the phonons' energy, so that a parabolic band's current would be carried at that energy.", "For the coupling and the range of masses, a band is taken as a parabola in each direction, which understates α and the polaron's mass where it flattens further out. Where it doesn't reach the phonons' energy, the parabola is fitted where it comes nearest to that, and is rough. In the coupling, a split-off band counts by its Boltzmann factor at 300 K, or is left out if it's over 0.04 eV away and flat in some direction. A polaron's mass is the conductivity mass times the factor that Feynman's whole solution gives for the ellipsoid that best fits its band.", "The remaining notes are on the crystal's structure and ground state.", "The crystal lies 7 meV per atom above another structure of this formula, one from Alexandria in space group P2_1/c."]}, "run_times": {"this_property": ["r²SCAN DFPT Γ-point phonons, permittivity and Born charges with their ground state (30 atoms, 32 k-points, 32-point k-mesh for the density and further k-points of its own for the field's response): 62 s on 16 vCPUs (AMD EPYC).", "r²SCAN single point with band energies, 2 runs (30 atoms, 32 k-points): 13 s (bands at 49 k-points) and 20 s (bands at 91 k-points) on 16 vCPUs (AMD EPYC).", "Together these used 25 vCPU-minutes."]}}